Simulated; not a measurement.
{"material": "amorphous Ba₀.₆Si₀.₄O₁.₄ on GaAs", "family": "amorphous insulators on silicon, germanium and other cubic channels", "design": {"channel": "GaAs", "host": "Ba", "guest": "Si", "share": 0.4, "nitrogen": 0}, "what": "one cell of amorphous Ba₀.₆Si₀.₄O₁.₄", "formula": "Ba25O59Si17", "method": "Quenched from the melt with the learned potential PET-MAD, which also gave the vibrations, and relaxed with its cell in r²SCAN (our DFT code). The gap with vibrations is from one snapshot, so its difference from the gap at rest is noisy. A gap is at Γ. It passes over one filled level for every 20 anions, and up to as many empty ones that are spread over fewer than ten atoms. The optical permittivity is from r²SCAN in VASP.", "check_against_measurements": {"summary": "This method failed its check, against internal photoemission from one group on 12 channels and photoemission from seven groups on silicon. Between channels, a change in the insulator's conduction edge over the channel's valence edge was 0.68 eV off (root mean square), where 0.5 was allowed and predicting no change gives 0.70. A change of insulator was 0.69 eV off for electrons, against 0.64, and 0.87 for holes, against 0.92. Without silica, both were about twice as far off as predicting no change. Against internal photoemission, the conduction edges of insulators other than silica lay 0.5 eV too low on silicon, on average, and 0.5 eV too high on germanium. Barriers for holes were 0.7 eV too high on average, and Al₂O₃'s and HfO₂'s on silicon 0.9 to 2.3 eV too high. Nine of the alloy channels weren't compared, SiGe among them. The channel's gap, which the barrier for electrons subtracts, is unchecked, as are the density, the permittivity and the bonds.", "properties": {}}, "caveats": ["By our own rule, a cell is partly crystallised if its cations' strongest Bragg peak is over half a perfect crystal's. Glassy ones have 0.15 to 0.4 of it, and some lie between.", "The hybrid's gaps of these glasses can miss those of real films by about 2 eV either way. Silica's is 9.9 eV against a measured 8.9 (Afanas'ev and Stesmans, 2000)."], "quench_ps": 13.8, "partly_crystallised": false, "density_g_cm3": 4.397, "optical_permittivity_zz": 2.838, "gap_ev": {"r2scan": 4.125, "hse06": 5.075, "dielectric_dependent_pbe0": 6.694, "dielectric_dependent_pbe0_with_vibrations": 6.501}, "cations": {"Ba": {"anions_around": 6.48, "median_bond_angstrom": 2.754}, "Si": {"anions_around": 4.0, "median_bond_angstrom": 1.627}}, "largest_force_left_ev_angstrom": 0.019, "structure_from_learned_potential": {"lattice_angstrom": [[12.258, 0.0, 0.0], [0.0, 12.258, 0.0], [0.0, 0.0, 12.258]], "sites_fractional": [["O", 0.0733, 0.1369, 0.9622], ["O", 0.304, 0.7913, 0.9849], ["Si", 0.6952, 0.1722, 0.8027], ["O", 0.9728, 0.965, 0.0443], ["Ba", 0.8771, 0.9194, 0.2243], ["Si", 0.3014, 0.0567, 0.0761], ["O", 0.0142, 0.1853, 0.5814], ["Ba", 0.7325, 0.4906, 0.9587], ["O", 0.9141, 0.9937, 0.4272], ["O", 0.4047, 0.317, 0.609], ["Ba", 0.8419, 0.4789, 0.2795], ["O", 0.5064, 0.8431, 0.4141], ["Si", 0.9828, 0.8881, 0.4679], ["O", 0.7913, 0.8074, 0.696], ["O", 0.4719, 0.4304, 0.0026], ["Ba", 0.5071, 0.2208, 0.9891], ["Ba", 0.584, 0.0274, 0.2102], ["Ba", 0.0619, 0.067, 0.7682], ["O", 0.6239, 0.5932, 0.5817], ["Ba", 0.8298, 0.6537, 0.5341], ["O", 0.932, 0.781, 0.4099], ["Si", 0.1291, 0.2292, 0.5374], ["Si", 0.3333, 0.6703, 0.0307], ["Ba", 0.4516, 0.0581, 0.7214], ["O", 0.4801, 0.6305, 0.4073], ["O", 0.5808, 0.929, 0.6031], ["O", 0.1793, 0.0059, 0.1047], ["O", 0.8523, 0.7138, 0.9662], ["O", 0.6852, 0.592, 0.3721], ["O", 0.9879, 0.6995, 0.7026], ["Si", 0.4177, 0.7452, 0.4498], ["O", 0.5704, 0.2511, 0.2098], ["O", 0.754, 0.1478, 0.1565], ["Ba", 0.885, 0.2332, 0.9988], ["O", 0.4317, 0.8678, 0.821], ["O", 0.0935, 0.5492, 0.9234], ["O", 0.6478, 0.186, 0.677], ["O", 0.3527, 0.365, 0.3252], ["O", 0.3052, 0.7632, 0.3866], ["O", 0.1128, 0.8878, 0.4477], ["Si", 0.0598, 0.0621, 0.0706], ["Ba", 0.4889, 0.4521, 0.2225], ["Ba", 0.5656, 0.7486, 0.7166], ["Ba", 0.5069, 0.2339, 0.4261], ["O", 0.381, 0.0134, 0.1714], ["O", 0.6839, 0.2929, 0.8624], ["O", 0.1246, 0.3652, 0.5195], ["Si", 0.705, 0.2615, 0.2054], ["O", 0.0602, 0.4594, 0.3308], ["Ba", 0.6009, 0.7319, 0.212], ["Si", 0.4654, 0.5485, 0.9457], ["O", 0.9686, 0.8888, 0.6042], ["O", 0.304, 0.1888, 0.0698], ["O", 0.2216, 0.2061, 0.6356], ["O", 0.399, 0.7317, 0.5788], ["O", 0.3355, 0.5825, 0.9246], ["O", 0.935, 0.475, 0.5092], ["O", 0.5511, 0.4363, 0.4569], ["Ba", 0.1258, 0.6816, 0.294], ["Ba", 0.9346, 0.1851, 0.368], ["O", 0.6145, 0.0859, 0.8672], ["O", 0.7361, 0.3641, 0.1251], ["O", 0.9227, 0.4233, 0.898], ["Ba", 0.2445, 0.371, 0.9431], ["O", 0.9597, 0.7349, 0.1574], ["O", 0.1291, 0.577, 0.5019], ["Si", 0.0578, 0.4708, 0.4624], ["O", 0.6271, 0.026, 0.4162], ["Ba", 0.7727, 0.0243, 0.595], ["Si", 0.5349, 0.9588, 0.4832], ["O", 0.759, 0.6291, 0.1446], ["Si", 0.9228, 0.8146, 0.7119], ["O", 0.4244, 0.0322, 0.4908], ["O", 0.9308, 0.5422, 0.0764], ["Si", 0.5903, 0.5616, 0.4581], ["Si", 0.3226, 0.8871, 0.889], ["O", 0.1614, 0.1794, 0.4194], ["O", 0.3604, 0.2404, 0.8055], ["Ba", 0.1804, 0.2993, 0.2319], ["O", 0.214, 0.89, 0.8138], ["Ba", 0.777, 0.9203, 0.9337], ["O", 0.2391, 0.4032, 0.7284], ["O", 0.5498, 0.5624, 0.848], ["O", 0.2646, 0.6378, 0.1337], ["O", 0.4708, 0.6464, 0.0465], ["O", 0.7534, 0.2873, 0.3264], ["Ba", 0.0392, 0.4881, 0.7239], ["Ba", 0.1903, 0.77, 0.6115], ["Si", 0.3073, 0.2947, 0.697], ["Ba", 0.2622, 0.994, 0.3539], ["O", 0.02, 0.1307, 0.1784], ["Ba", 0.5833, 0.3947, 0.6898], ["Si", 0.8722, 0.6661, 0.0865], ["O", 0.6979, 0.8836, 0.1324], ["O", 0.064, 0.3771, 0.058], ["O", 0.9563, 0.889, 0.8141], ["Si", 0.0077, 0.4744, 0.9891], ["Ba", 0.0688, 0.7763, 0.9532], ["O", 0.3378, 0.0046, 0.9559], ["Ba", 0.3257, 0.4775, 0.4947], ["O", 0.8184, 0.1208, 0.8065]]}, "structure_after_r2scan": {"lattice_angstrom": [[12.535, 0.542, -0.206], [0.542, 12.238, -0.017], [-0.206, -0.017, 11.977]], "sites_fractional": [["O", 0.0147, 0.0308, 0.9992], ["O", 0.2975, 0.8113, 0.9895], ["Si", 0.6988, 0.1672, 0.7876], ["O", 0.089, 0.9124, 0.1802], ["Ba", 0.8643, 0.9384, 0.2307], ["Si", 0.3044, 0.0765, 0.0676], ["O", 0.0641, 0.2024, 0.6145], ["Ba", 0.7347, 0.4881, 0.9502], ["O", 0.9118, 0.0063, 0.4443], ["O", 0.4067, 0.3702, 0.6072], ["Ba", 0.8451, 0.4653, 0.2709], ["O", 0.4758, 0.8428, 0.4077], ["Si", 0.9803, 0.8924, 0.4797], ["O", 0.7886, 0.8064, 0.6907], ["O", 0.4757, 0.4455, 0.0016], ["Ba", 0.5345, 0.238, 0.9833], ["Ba", 0.5675, 0.0383, 0.1965], ["Ba", 0.0367, 0.045, 0.7774], ["O", 0.6345, 0.595, 0.5817], ["Ba", 0.8331, 0.654, 0.5258], ["O", 0.9257, 0.7951, 0.4122], ["Si", 0.1649, 0.2351, 0.5468], ["Si", 0.3286, 0.6869, 0.03], ["Ba", 0.4424, 0.0675, 0.7184], ["O", 0.4873, 0.6303, 0.4027], ["O", 0.5628, 0.9246, 0.5974], ["O", 0.1849, 0.0904, 0.124], ["O", 0.8218, 0.6945, 0.949], ["O", 0.6895, 0.5873, 0.3689], ["O", 0.9819, 0.6848, 0.6995], ["Si", 0.4094, 0.7389, 0.4468], ["O", 0.5817, 0.2527, 0.2288], ["O", 0.7394, 0.1403, 0.1295], ["Ba", 0.8899, 0.2169, 0.0052], ["O", 0.4118, 0.8827, 0.8188], ["O", 0.0861, 0.5366, 0.9253], ["O", 0.6488, 0.1869, 0.6591], ["O", 0.3593, 0.3724, 0.3141], ["O", 0.2961, 0.742, 0.3817], ["O", 0.1075, 0.8837, 0.4633], ["Si", 0.0691, 0.0335, 0.1244], ["Ba", 0.5034, 0.4564, 0.2235], ["Ba", 0.5566, 0.7511, 0.7174], ["Ba", 0.4923, 0.2399, 0.4325], ["O", 0.3774, 0.999, 0.1532], ["O", 0.6935, 0.2864, 0.8524], ["O", 0.1448, 0.3694, 0.5119], ["Si", 0.7096, 0.2525, 0.201], ["O", 0.0623, 0.4572, 0.3184], ["Ba", 0.6046, 0.7426, 0.2152], ["Si", 0.4667, 0.5649, 0.9465], ["O", 0.9646, 0.8848, 0.6186], ["O", 0.3407, 0.1994, 0.0573], ["O", 0.2744, 0.2222, 0.6292], ["O", 0.3956, 0.7259, 0.5786], ["O", 0.3392, 0.6063, 0.9144], ["O", 0.9428, 0.4637, 0.4983], ["O", 0.5686, 0.4347, 0.4533], ["Ba", 0.1064, 0.7071, 0.2867], ["Ba", 0.9568, 0.1949, 0.4069], ["O", 0.6206, 0.0856, 0.8501], ["O", 0.7224, 0.3583, 0.1187], ["O", 0.9249, 0.4096, 0.8956], ["Ba", 0.2616, 0.3993, 0.9549], ["O", 0.9318, 0.7436, 0.1381], ["O", 0.1151, 0.5819, 0.4927], ["Si", 0.0623, 0.4707, 0.4523], ["O", 0.6175, 0.9915, 0.4001], ["Ba", 0.7511, 0.0038, 0.5838], ["Si", 0.5192, 0.9536, 0.4714], ["O", 0.7539, 0.6221, 0.1402], ["Si", 0.917, 0.8028, 0.7178], ["O", 0.4193, 0.046, 0.4724], ["O", 0.9295, 0.5366, 0.0743], ["Si", 0.6002, 0.5592, 0.4564], ["Si", 0.3018, 0.898, 0.883], ["O", 0.1787, 0.1725, 0.4281], ["O", 0.4024, 0.2728, 0.8028], ["Ba", 0.19, 0.2929, 0.2351], ["O", 0.1956, 0.8827, 0.8058], ["Ba", 0.7603, 0.912, 0.927], ["O", 0.2362, 0.4123, 0.7413], ["O", 0.5512, 0.5775, 0.8528], ["O", 0.2489, 0.6481, 0.1168], ["O", 0.4625, 0.6571, 0.0561], ["O", 0.7835, 0.2682, 0.3117], ["Ba", 0.0346, 0.4674, 0.7187], ["Ba", 0.1845, 0.7532, 0.623], ["Si", 0.329, 0.3245, 0.6987], ["Ba", 0.2529, 0.9736, 0.3413], ["O", 0.9949, 0.117, 0.2023], ["Ba", 0.5893, 0.4036, 0.6836], ["Si", 0.856, 0.6612, 0.0753], ["O", 0.6921, 0.8884, 0.1268], ["O", 0.072, 0.3607, 0.0551], ["O", 0.9449, 0.8673, 0.8303], ["Si", 0.0067, 0.4613, 0.9878], ["Ba", 0.0706, 0.764, 0.9712], ["O", 0.2911, 0.0218, 0.941], ["Ba", 0.3179, 0.5038, 0.4672], ["O", 0.8201, 0.1059, 0.7924]]}, "run_times": ["r²SCAN and HSE06 on the channel's crystal in our DFT code (8 atoms): 46 s on 16 vCPUs (Intel Xeon).", "melt, quench and vibrations of the glass with PET-MAD, 6 runs (101 atoms): 2,441 to 2,555 s each on 4 vCPUs (AMD EPYC).", "r²SCAN relaxation of the glass in our DFT code, 6 runs (101 atoms): 226 to 687 s each on 16 vCPUs (AMD EPYC, Intel Xeon).", "levels of the glass in our DFT code, once with HSE06 and twice with dielectric-dependent PBE0, 6 runs (101 atoms): 217 to 261 s each on 16 vCPUs (AMD EPYC).", "melt and quench of the insulator on the channel with PET-MAD, 10 runs (227 atoms): 557 to 1,457 s each on 16 vCPUs (AMD EPYC, Intel Xeon).", "r²SCAN relaxation of the stack in our DFT code, 10 runs (227 atoms): 306 to 691 s each on 16 vCPUs (Intel Xeon)."]}